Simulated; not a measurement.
{"formula": "Na3Cm2(BO3)3", "space_group": "Amm2", "property": "relaxed structure and formation energy", "method": {"name": "r²SCAN", "program": "dft", "known_error": "On compounds of Pa to Cm in our tests, with or without rVV10, it missed over 50 measured formation enthalpies by 0.07 to 0.08 eV per atom and 147 volumes by 2.2% on average."}, "notes": ["DFT took every step of the relaxation. No distortion of lower symmetry was looked for, except any that an order of spins or orbitals brings, so the crystal may be unstable against one.", "The values with spin–orbit coupling rest on a further run, with no atom moved and the spins started along c. All the others leave it out. With Pa to Cm we haven't tested the coupling's effect on the formation energy against measurement, and it can differ much between functionals and between programs.", "The hull is built from a list of measured and predicted phases of these elements, in the same method. Most of those were relaxed by a learned potential and then loosely by DFT, which in a few left the potential's cell as it was.", "In our tests the cohesive energies of Th to Cm missed by up to 1 eV per atom.", "The density takes Cm's mass number as 247.", "A label such as Na1 counts that element's sites, in the structure's order.", "Our list of phases has no other structure of this formula, so none was compared.", "Nearly all the compounds of Cm from which the hull is built are copies of like elements' compounds, so a missing competing phase is likelier than usual.", "Curium has no stable isotope, so this crystal is radioactive.", "The gap in r²SCAN is typically 20 to 30% too narrow, by our tests.", "With spin–orbit coupling a gap in r²SCAN is usually too narrow, so it needn't be nearer the real one than the gap without.", "r²SCAN can choose the wrong magnetic order, or give one to a crystal that really has none."], "values": {"formation_energy_eV_per_atom": -2.788, "energy_above_hull_meV_per_atom": 0, "cohesive_energy_eV_per_atom": 6.02, "band_gap_eV": 3.52, "gap_is_direct": true, "least_direct_gap_eV": 3.52, "density_g_per_cm3": 6.11, "volume_Å3_per_atom": 11.82, "magnetic_order": "antiferromagnetic", "kind_of_order_is_decided_in_this_method": true, "net_moment_μB_per_formula_unit": 0.0, "formation_energy_with_spin_orbit_eV_per_atom": -2.777, "band_gap_with_spin_orbit_eV": 3.2, "dimensions_of_bonding": 3, "is_polar": true, "nearest_neighbours_Å": {"B–O": 1.36, "Na–O": 2.32, "Cm–O": 2.37}, "neighbours": {"Na1": "6 O (2 at 2.42 and 4 at 2.82 Å, the nearest two 102° apart) [2 more O at 3.25 Å]", "Na2": "8 O (2 at 2.42, 4 at 2.48 and 2 at 2.75 Å)", "Na3": "7 O (4 at 2.32, 2 at 2.51 and 1 at 2.78 Å)", "Cm": "9 O at 2.37 to 2.68 Å", "B1 and B2": "3 O at 1.36 to 1.39 Å", "O1": "1 B at 1.39 Å, 2 Cm at 2.37 Å and 3 Na (2 at 2.75 and 1 at 2.78 Å)", "O2 and O4": "1 B at 1.38 Å, 2 Na at 2.32 to 2.48 Å and 2 Cm at 2.46 to 2.68 Å", "O3": "1 B at 1.36 Å, 2 Cm at 2.41 and 2.53 Å and 3 Na (1 at 2.51 and 2 at 2.82 Å)"}, "shortest_distances_of_other_pairs_Å": {"Na–B": 2.63, "Cm–B": 2.84, "Na–Na": 3.03, "Na–Cm": 3.36, "Cm–Cm": 3.63}, "lowest_mixture_of_other_formulas": [{"formula": "Na2Cm2O(BO3)2", "space_group": "P2_1/c", "share_of_atoms": 0.765, "formation_energy_eV_per_atom": -2.896, "structure_is_by_analogy": true}, {"formula": "NaBO2", "space_group": "R-3c", "share_of_atoms": 0.235, "formation_energy_eV_per_atom": -2.435, "structure_is_from": "the Materials Project"}], "energy_above_that_mixture_meV_per_atom": -1}, "structure": {"cell": {"a": 5.104, "b": 11.181, "c": 7.043}, "sites": [["Na", "2a", 0, 0, 0], ["Na", "2a", 0, 0, 0.4307], ["Na", "2b", 0.5, 0, 0.6808], ["Cm", "4e", 0.5, 0.2115, 0.3123], ["B", "2b", 0.5, 0, 0.089], ["B", "4d", 0, 0.2187, 0.6361], ["O", "2b", 0.5, 0, 0.2864], ["O", "4d", 0, 0.1688, 0.2155], ["O", "4e", 0.5, 0.1063, 0.9941], ["O", "8f", 0.2348, 0.161, 0.6033]], "relaxed_in": "r²SCAN", "before_relaxation": {"source": "a guess, made by putting other elements into another crystal's structure, with its cell estimated from like compounds, by learned potentials and a fit to DFT's volumes", "space_group": "Amm2", "cell": {"a": 5.1, "b": 11.111, "c": 7.052}, "sites": [["Na", "2a", 0, 0, 0], ["Na", "2a", 0, 0, 0.4329], ["Na", "2b", 0.5, 0, 0.6835], ["Cm", "4e", 0.5, 0.2111, 0.3147], ["B", "2b", 0.5, 0, 0.0913], ["B", "4d", 0, 0.2199, 0.6392], ["O", "2b", 0.5, 0, 0.2893], ["O", "4d", 0, 0.1677, 0.222], ["O", "4e", 0.5, 0.1076, 0.9967], ["O", "8f", 0.2367, 0.1625, 0.6052]]}}, "notes_on_the_results": {"notes": ["Through its 6 O, Na1 shares edges with 5 Na, 4 Cm and 2 B, and corners with 4 Cm and 2 B. Through its 8 O, Na2 shares faces with 2 Na and 4 Cm, edges with 1 Na and 2 B, and corners with 2 Na, 4 Cm and 4 B. Through its 7 O, Na3 shares faces with 2 Na and 4 Cm, edges with 2 Na and 1 B, and corners with 2 Cm and 5 B. Through its 9 O, Cm shares faces with 4 Na and 2 Cm, edges with 2 Na and 3 B, and corners with 5 Na, 3 Cm and 3 B. Through its 3 O, B1 shares edges with 3 Na and 2 Cm, and corners with 3 Na and 2 Cm. Through its 3 O, B2 shares edges with 1 Na and 2 Cm, and corners with 4 Na and 2 Cm.", "The formation energy is relative to bcc Na, antiferromagnetic distorted double hcp Cm, α-rhombohedral B and O₂ molecules.", "The relaxed crystal is itself among the listed phases, one built by analogy with a form of Na₃La₂B₃O₉.", "The band gap is direct, at Γ."]}, "run_times": {"relaxation_and_ground_state": ["r²SCAN single point, 11 runs (spin-polarised): from 50 s to 3.0 min (both of those: 34 atoms, 24 k-points, light settings) on 4 vCPUs (Intel Xeon), summing to 15 min.", "r²SCAN single point, 4 runs (spin-polarised): from 19 s (34 atoms, 24 k-points, light settings) to 48 s (17 atoms, 192 k-points) on 16 vCPUs (Intel Xeon), summing to 2.5 min.", "r²SCAN relaxation (17 atoms, 48 k-points, spin-polarised, 8 steps): 87 s on 16 vCPUs (Intel Xeon).", "r²SCAN single point with band energies, 2 runs (17 atoms, 192 k-points, spin-polarised): 73 s (bands at 5 k-points) and 74 s (bands at 86 k-points) on 16 vCPUs (Intel Xeon).", "r²SCAN single point with band energies (17 atoms, 36 k-points, bands at 13 k-points, spin-polarised): 61 s on 4 vCPUs (Intel Xeon).", "r²SCAN+SOC single point with band energies, 2 runs (17 atoms, 36 k-points): 2.5 min (bands at 13 k-points) and 12 min (with a search for the band edges over many further k-points) on 16 vCPUs (Intel Xeon).", "Together these used 6.6 vCPU-hours."]}}